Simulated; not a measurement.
{"formula": "TiAl2Si", "space_group": "I4/mmm", "property": "orbital make-up of the electronic states", "method": {"name": "r²SCAN, with Löwdin's projections of the states", "program": "our DFT code", "known_error": "In our tests on 61 crystals, our DFT code and VASP agreed within 0.05 eV on a centre and 1 point on a share nine times in ten, but another choice of orbitals often changes a share by 10 to 60% of itself, and typically moves a centre by 0.1 eV, or by 0.3 for an early metal's d and 0.7 for a metal's p."}, "notes": ["Our DFT code projects the states on free atoms' orbitals, made orthogonal by Löwdin's method, and our own script averages over energy, so counts and shares are approximate.", "A shell's centre is the mean energy of the middle 80% of its filled states, over all its element's atoms, and its marks are the means around their 10% and 90% points. Its count includes its share of the bonds, so a formally empty shell has one too.", "Energies are from the Fermi level, and states are counted down to −17 eV. A shell may have gaps between its marks, so its centre is a mean and needn't be a level. Weight in a distant band can pull a mark far out, and the centre too.", "Densities of states are of both spins, and are converged to about 5%, except beside narrow peaks and in dips. Those at the Fermi level are averaged over about 0.1 eV, so beside a steep edge they take in its tail.", "The rest of the states lies in shells that aren't named, such as most elements' outer s, or in no orbital, as between the atoms. Most metals' empty p shells aren't projected on, so their neighbours' counts and shares take in part of that weight."], "structure": {"cell": {"a": 3.723, "c": 8.553}, "sites": [["Ti", "2a", 0, 0, 0], ["Al", "4d", 0, 0.5, 0.25], ["Si", "2b", 0, 0, 0.5]], "relaxed_in": "r²SCAN", "starting_structure": "a calculated one from the Alexandria database"}, "values": {"filled_shells": {"Ti 3d": {"electrons_per_atom": 3.2, "centre_eV": -2.2, "lower_mark_eV": -5.6, "upper_mark_eV": -0.4}, "Al 3p": {"electrons_per_atom": 2.2, "centre_eV": -4.5, "lower_mark_eV": -9.8, "upper_mark_eV": -1.3}, "Si 3p": {"electrons_per_atom": 2.7, "centre_eV": -4.35, "lower_mark_eV": -7.8, "upper_mark_eV": -1.6}}, "states_at_the_fermi_level_per_eV_per_atom": 0.45, "mean_states_per_eV_per_atom_in_ranges_from_the_fermi_level": {"−1.5 to 0 eV": 0.36, "−0.3 to 0 eV": 0.34, "0 to 0.3 eV": 0.42, "0 to 1.5 eV": 0.6}, "shares_at_the_fermi_level_percent": {"Ti 3d": 61, "Si 3p": 18, "Al 3p": 10, "the rest": 11}, "states_at_the_fermi_level_per_eV_per_atom_of_its_element": {"Ti 3d": 1.1, "Al 3p": 0.09, "Si 3p": 0.32}}, "ground_state": {"method": "r²SCAN", "program": "our DFT code", "energy_above_hull_meV_per_atom": 28, "magnetic_order": "none"}, "notes_on_the_results": {"notes": ["Within 1.5 eV of the Fermi level the density of states, per eV and atom and averaged over about 0.1 eV, is highest (1.05) at +1.30 eV. Within 1.5 eV of the Fermi level it is lowest (0.25) at −0.45 eV."]}, "run_times": {"this_property": ["Our DFT code, r²SCAN single point with density of states (4 atoms, 10×10×10 k-mesh, 19×19×19 k-mesh for the density of states): 14 s on 4 vCPUs (AMD EPYC)."]}}